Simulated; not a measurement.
{"material": "amorphous Nb₀.₉Hf₀.₁O₂.₄₅ on monolayer MoS₂", "family": "amorphous insulators on monolayer channels", "design": {"channel": "MoS2", "host": "Nb", "guest": "Hf", "share": 0.1, "nitrogen": 0}, "what": "one periodic stack of amorphous Nb₀.₉Hf₀.₁O₂.₄₅ and monolayer MoS₂, with two interfaces", "formula": "Hf3Mo12Nb28H8O80S24", "method": "A stack is periodic, with one perfect trigonal prismatic sheet of 12 formula units between the two faces of a film of the insulator. The film was melted and quenched alone by the learned potential PET-MAD, with every mass set to 25 u, and four hydrogens on each face, which extra anions balance (two H₂O in an oxide). Restraints kept it within 21 Å, the anions apart, and each hydrogen on an anion near its face. That potential, with D3's dispersion, laid the sheet on the film and set the stack's height. Then r²SCAN+rVV10 relaxed its atoms for up to about eight steps at Γ, and r²SCAN at one other k-point lined up the sheet and the film's middle by the potentials at their atoms. The insulator's edges are medians over 6 cells of the glass alone, which PET-MAD quenched and r²SCAN relaxed. They are from PBE0 with 1/ε∞ of exact exchange, in one snapshot of PET-MAD's zero-point and 300 K vibrations. The sheet is cut from the 2H crystal, as r²SCAN+rVV10 relaxes that. Its edges are the free sheet's in HSE06, each moved as spin–orbit coupling moves r²SCAN's. The code is our DFT code, but for the crystal, the spin–orbit shifts and the glass's ε∞, which are VASP's.", "check_against_measurements": {"summary": "This method failed its check, against 20 barriers for holes by photoemission on MoS₂ and WS₂ of one or more layers. A change of insulator was 1.31 eV off (root mean square), where 0.5 was allowed and predicting no change gives 1.28. The values were 1.0 eV off, and the worst, one each of TiO₂ and ZnO, 2.5 eV. Three changes of channel on silica were 0.95 eV off, against 0.57. Six conduction edges by internal photoemission were from 0.4 eV too low to 1.4 eV too high. These figures are from before hydrogen was tethered to the anions in the melt. The channel's gap, which the barrier for electrons subtracts, is unchecked, as are the density, the permittivity and the bonds.", "properties": {}}, "caveats": ["The barriers rest on the dipoles of the film's faces, which the potential and the assumed amount of hydrogen set, and the standard errors leave that out. The potential feels no long-range field, and nothing keeps a film unpolarised. So a stack's barriers are for the film's middle, between faces whose own can differ by 2 eV. An insulator that is grown on a sheet may meet it quite differently, and its screening of the sheet's gap isn't included.", "A stack has a gap if r²SCAN gives it over 0.3 eV at its one k-point. The others are averaged in, and the mean is unsound if they are the majority.", "By our own rule, a cell is partly crystallised if its cations' strongest Bragg peak is over half a perfect crystal's. Glassy ones have 0.15 to 0.4 of it, and some lie between.", "The hybrid's gaps of these glasses can miss those of real films by about 2 eV either way. Silica's is 9.9 eV against a measured 8.9 (Afanas'ev and Stesmans, 2000).", "The quick quench leaves defects in some films, such as molecules of water, or silicon with under four anions."], "this_stack": {"electron_barrier_ev": 0.381, "hole_barrier_ev": 2.884, "r2scan_gap_at_one_k_point_ev": 1.598}, "mean_of_all_stacks": {"electron_barrier_ev": 0.423, "hole_barrier_ev": 2.842, "percent_with_a_gap": 100.0}, "partly_crystallised": false, "strongest_bragg_peak_of_the_cations": 0.22, "closest_pair_across_without_hydrogen": {"atoms": "S–O", "angstrom": 3.08}, "hydrogens_on_no_anion": 0, "oxygens_with_two_or_more_hydrogens": 0, "quench_ps": 14.7, "structure_from_learned_potential": {"lattice_angstrom": [[11.0, 0.0, 0.0], [-5.5, 9.526, 0.0], [0.0, 0.0, 26.369]], "sites_fractional": [["Mo", 0.1735, 0.6724, 0.0594], ["S", 0.8404, 0.3401, 0.9996], ["S", 0.8391, 0.3388, 0.1176], ["Mo", 0.3395, 0.0058, 0.0584], ["S", 0.0074, 0.6746, 0.0018], ["S", 0.0058, 0.6725, 0.1184], ["Mo", 0.1736, 0.1741, 0.0585], ["S", 0.8409, 0.8394, 0.0], ["S", 0.8386, 0.8395, 0.1179], ["Mo", 0.3389, 0.5053, 0.0584], ["S", 0.007, 0.1737, 0.9996], ["S", 0.0069, 0.1734, 0.1175], ["Mo", 0.5063, 0.8388, 0.0585], ["S", 0.1721, 0.5063, 0.9999], ["S", 0.1728, 0.5051, 0.1179], ["Mo", 0.5056, 0.3404, 0.0577], ["S", 0.1724, 0.0066, 0.0003], ["S", 0.1744, 0.0082, 0.1178], ["Mo", 0.6726, 0.6719, 0.0586], ["S", 0.3388, 0.3398, 0.9992], ["S", 0.3402, 0.3403, 0.1172], ["Mo", 0.8408, 0.0066, 0.0584], ["S", 0.5058, 0.6722, 0.9996], ["S", 0.5056, 0.6719, 0.1175], ["Mo", 0.6736, 0.173, 0.0581], ["S", 0.3394, 0.8383, 1.0], ["S", 0.3405, 0.8401, 0.1178], ["Mo", 0.8387, 0.5052, 0.0589], ["S", 0.5061, 0.1725, 0.9992], ["S", 0.5064, 0.1748, 0.1161], ["Mo", 0.0066, 0.8405, 0.0597], ["S", 0.6739, 0.5065, 0.9992], ["S", 0.6712, 0.5048, 0.1172], ["Mo", 0.0062, 0.3393, 0.0587], ["S", 0.6734, 0.0056, 0.9994], ["S", 0.6737, 0.0061, 0.1172], ["O", 0.662, 0.5014, 0.4791], ["Nb", 0.2599, 0.8391, 0.8331], ["O", 0.9688, 0.547, 0.638], ["O", 0.8568, 0.3352, 0.8252], ["Nb", 0.8831, 0.9748, 0.7384], ["O", 0.7711, 0.0659, 0.7698], ["O", 0.2084, 0.621, 0.7038], ["O", 0.7317, 0.5083, 0.5706], ["O", 0.5391, 0.1238, 0.7379], ["Nb", 0.7957, 0.6842, 0.5091], ["Nb", 0.6719, 0.351, 0.5299], ["Nb", 0.9662, 0.23, 0.8174], ["O", 0.5932, 0.6495, 0.5231], ["Nb", 0.3902, 0.8411, 0.4711], ["O", 0.8026, 0.6481, 0.6721], ["O", 0.5232, 0.8299, 0.5125], ["O", 0.2931, 0.3313, 0.4472], ["Nb", 0.1588, 0.4514, 0.569], ["O", 0.0968, 0.7535, 0.3195], ["O", 0.2415, 0.2453, 0.6512], ["O", 0.3115, 0.4853, 0.5256], ["O", 0.029, 0.337, 0.7557], ["Nb", 0.6571, 0.0518, 0.7146], ["O", 0.205, 0.2159, 0.3655], ["O", 0.8082, 0.0213, 0.678], ["O", 0.5321, 0.0575, 0.2215], ["O", 0.3123, 0.0728, 0.4311], ["O", 0.7929, 0.2935, 0.5752], ["O", 0.2821, 0.5822, 0.6134], ["O", 0.5163, 0.3067, 0.2525], ["Nb", 0.8359, 0.1946, 0.6179], ["Nb", 0.5324, 0.1675, 0.4003], ["O", 0.2344, 0.8918, 0.7626], ["O", 0.5047, 0.5593, 0.4206], ["Nb", 0.456, 0.1015, 0.6295], ["O", 0.1132, 0.6438, 0.8189], ["Nb", 0.4546, 0.4727, 0.4888], ["Nb", 0.8879, 0.3803, 0.3359], ["O", 0.0931, 0.5554, 0.5391], ["O", 0.4057, 0.8235, 0.8428], ["O", 0.5229, 0.8619, 0.7142], ["Hf", 0.945, 0.7113, 0.3694], ["O", 0.484, 0.9663, 0.4193], ["O", 0.4748, 0.5007, 0.3095], ["O", 0.305, 0.0499, 0.6809], ["O", 0.8356, 0.4126, 0.4888], ["O", 0.9334, 0.5518, 0.9003], ["O", 0.5522, 0.7746, 0.62], ["O", 0.7152, 0.2538, 0.385], ["O", 0.7963, 0.7669, 0.5793], ["O", 0.9025, 0.5256, 0.7424], ["O", 0.1662, 0.8405, 0.8958], ["O", 0.6199, 0.0772, 0.6385], ["O", 0.2524, 0.473, 0.3733], ["O", 0.7734, 0.1974, 0.2866], ["Nb", 0.147, 0.0387, 0.6411], ["O", 0.9617, 0.6834, 0.5358], ["O", 0.1469, 0.0645, 0.4984], ["O", 0.7389, 0.3915, 0.2964], ["O", 0.5134, 0.2865, 0.6504], ["O", 0.0276, 0.4982, 0.2911], ["O", 0.3602, 0.8702, 0.6381], ["O", 0.816, 0.2596, 0.6848], ["O", 0.695, 0.6047, 0.2275], ["O", 0.3683, 0.0622, 0.8311], ["O", 0.0658, 0.8367, 0.6281], ["O", 0.0283, 0.918, 0.385], ["O", 0.0005, 0.0824, 0.7924], ["Nb", 0.7678, 0.5957, 0.7424], ["O", 0.9438, 0.5245, 0.3858], ["O", 0.8499, 0.1192, 0.8723], ["Nb", 0.3973, 0.4199, 0.3726], ["Nb", 0.4048, 0.3568, 0.6914], ["O", 0.2911, 0.0699, 0.5871], ["O", 0.5532, 0.2161, 0.4709], ["Nb", 0.6547, 0.8238, 0.5646], ["Hf", 0.0087, 0.4499, 0.7002], ["O", 0.5939, 0.4528, 0.7361], ["O", 0.4151, 0.5217, 0.6882], ["O", 0.0592, 0.4299, 0.4533], ["Nb", 0.5826, 0.1913, 0.2735], ["Nb", 0.3713, 0.7276, 0.6665], ["O", 0.4932, 0.313, 0.3782], ["O", 0.7989, 0.5934, 0.8156], ["O", 0.0142, 0.1403, 0.4448], ["O", 0.3306, 0.2409, 0.752], ["O", 0.126, 0.3443, 0.8572], ["O", 0.0321, 0.3419, 0.631], ["O", 0.5346, 0.1666, 0.5613], ["Nb", 0.0091, 0.5769, 0.4756], ["Nb", 0.9791, 0.0696, 0.5223], ["O", 0.0351, 0.9939, 0.7006], ["Nb", 0.36, 0.0847, 0.7627], ["Nb", 0.9116, 0.6637, 0.6149], ["Nb", 0.1054, 0.3315, 0.4115], ["Nb", 0.6421, 0.5076, 0.282], ["Hf", 0.355, 0.1176, 0.5121], ["O", 0.03, 0.2553, 0.5384], ["O", 0.3334, 0.9258, 0.5153], ["Nb", 0.1489, 0.0813, 0.4172], ["O", 0.034, 0.0445, 0.5864], ["O", 0.7906, 0.0275, 0.5669], ["O", 0.7865, 0.7858, 0.7537], ["O", 0.7707, 0.6368, 0.3325], ["Nb", 0.9216, 0.5238, 0.8292], ["O", 0.4547, 0.3307, 0.5295], ["O", 0.9237, 0.6888, 0.4481], ["O", 0.4754, 0.0904, 0.3271], ["O", 0.2063, 0.7001, 0.451], ["O", 0.842, 0.8779, 0.4931], ["O", 0.9672, 0.2724, 0.3606], ["H", 0.5251, 0.0699, 0.1855], ["H", 0.0784, 0.6019, 0.2939], ["H", 0.1691, 0.8453, 0.3095], ["H", 0.7825, 0.1155, 0.2909], ["H", 0.1915, 0.9223, 0.9162], ["H", 0.2072, 0.4249, 0.8434], ["H", 0.7497, 0.0752, 0.8758], ["H", 0.9993, 0.6469, 0.9114]]}, "structure_after_r2scan": {"lattice_angstrom": [[11.0, 0.0, 0.0], [-5.5, 9.526, 0.0], [0.0, 0.0, 26.369]], "sites_fractional": [["Mo", 0.2527, 0.6987, 0.0615], ["S", 0.9194, 0.3659, 0.0015], ["S", 0.9188, 0.3649, 0.1204], ["Mo", 0.4197, 0.0326, 0.0612], ["S", 0.086, 0.6987, 0.0033], ["S", 0.0854, 0.6983, 0.1209], ["Mo", 0.2527, 0.1996, 0.0611], ["S", 0.92, 0.8656, 0.002], ["S", 0.9186, 0.8654, 0.1206], ["Mo", 0.4192, 0.5324, 0.061], ["S", 0.0855, 0.1989, 0.0018], ["S", 0.0859, 0.199, 0.1203], ["Mo", 0.5859, 0.8655, 0.0607], ["S", 0.2522, 0.5325, 0.0019], ["S", 0.2524, 0.5316, 0.1204], ["Mo", 0.5858, 0.3665, 0.0608], ["S", 0.2524, 0.0322, 0.0024], ["S", 0.2535, 0.0331, 0.1206], ["Mo", 0.7527, 0.6989, 0.0612], ["S", 0.4188, 0.366, 0.0017], ["S", 0.4196, 0.3663, 0.1204], ["Mo", 0.9193, 0.0322, 0.0611], ["S", 0.5861, 0.6988, 0.0017], ["S", 0.5859, 0.6992, 0.1201], ["Mo", 0.7529, 0.1994, 0.0607], ["S", 0.4184, 0.8654, 0.0018], ["S", 0.4199, 0.8655, 0.1201], ["Mo", 0.9187, 0.5315, 0.0612], ["S", 0.5858, 0.1993, 0.0017], ["S", 0.5874, 0.2012, 0.1198], ["Mo", 0.0858, 0.8657, 0.0618], ["S", 0.7526, 0.5325, 0.0018], ["S", 0.7526, 0.5321, 0.1201], ["Mo", 0.0855, 0.3654, 0.061], ["S", 0.753, 0.0324, 0.0017], ["S", 0.7519, 0.0324, 0.1202], ["O", 0.6324, 0.4891, 0.4777], ["Nb", 0.2445, 0.8392, 0.8283], ["O", 0.9429, 0.5421, 0.6369], ["O", 0.8403, 0.3421, 0.829], ["Nb", 0.8646, 0.9742, 0.7384], ["O", 0.7466, 0.064, 0.7668], ["O", 0.1832, 0.6099, 0.7042], ["O", 0.7044, 0.5021, 0.569], ["O", 0.504, 0.1062, 0.7244], ["Nb", 0.7674, 0.6729, 0.5074], ["Nb", 0.6431, 0.3393, 0.53], ["Nb", 0.9405, 0.2291, 0.8181], ["O", 0.5665, 0.6383, 0.5223], ["Nb", 0.3621, 0.8285, 0.47], ["O", 0.7752, 0.6411, 0.6713], ["O", 0.495, 0.8156, 0.5106], ["O", 0.2639, 0.322, 0.4477], ["Nb", 0.131, 0.4447, 0.5686], ["O", 0.0824, 0.7467, 0.3214], ["O", 0.2203, 0.244, 0.6467], ["O", 0.2844, 0.4727, 0.5267], ["O", 0.9978, 0.3299, 0.7556], ["Nb", 0.6315, 0.0349, 0.7108], ["O", 0.1836, 0.2075, 0.3658], ["O", 0.7858, 0.0146, 0.6759], ["O", 0.5004, 0.0326, 0.2254], ["O", 0.2874, 0.0643, 0.4315], ["O", 0.7684, 0.2882, 0.5738], ["O", 0.2517, 0.5821, 0.6113], ["O", 0.4896, 0.2927, 0.2519], ["Nb", 0.8141, 0.189, 0.6158], ["Nb", 0.5068, 0.157, 0.4008], ["O", 0.1977, 0.8934, 0.7609], ["O", 0.4768, 0.5485, 0.4206], ["Nb", 0.4343, 0.0939, 0.6321], ["O", 0.0856, 0.6483, 0.8161], ["Nb", 0.4277, 0.4623, 0.489], ["Nb", 0.8601, 0.3678, 0.336], ["O", 0.0633, 0.5456, 0.5373], ["O", 0.3871, 0.8159, 0.8272], ["O", 0.5036, 0.8445, 0.7142], ["Hf", 0.9244, 0.7018, 0.3681], ["O", 0.4582, 0.9573, 0.4197], ["O", 0.4535, 0.4913, 0.3099], ["O", 0.2748, 0.0424, 0.6793], ["O", 0.8071, 0.4037, 0.4876], ["O", 0.9242, 0.5724, 0.9027], ["O", 0.525, 0.7661, 0.618], ["O", 0.69, 0.2444, 0.3857], ["O", 0.7693, 0.759, 0.5783], ["O", 0.8734, 0.5195, 0.7412], ["O", 0.1753, 0.8436, 0.8956], ["O", 0.6004, 0.0674, 0.6353], ["O", 0.2262, 0.4625, 0.3724], ["O", 0.746, 0.1833, 0.2871], ["Nb", 0.1211, 0.033, 0.6384], ["O", 0.9346, 0.6763, 0.5341], ["O", 0.1198, 0.055, 0.4977], ["O", 0.7103, 0.3748, 0.2956], ["O", 0.488, 0.2812, 0.6482], ["O", 0.001, 0.4903, 0.2928], ["O", 0.341, 0.8657, 0.6418], ["O", 0.7923, 0.2541, 0.6819], ["O", 0.6649, 0.5875, 0.2248], ["O", 0.3633, 0.0612, 0.8248], ["O", 0.0351, 0.8318, 0.6263], ["O", 0.0039, 0.9082, 0.3856], ["O", 0.977, 0.0804, 0.7925], ["Nb", 0.7415, 0.5896, 0.7424], ["O", 0.9167, 0.5132, 0.3863], ["O", 0.8152, 0.11, 0.8689], ["Nb", 0.3726, 0.41, 0.372], ["Nb", 0.3803, 0.3553, 0.6879], ["O", 0.2683, 0.0596, 0.5877], ["O", 0.5279, 0.2056, 0.4718], ["Nb", 0.6283, 0.8154, 0.5629], ["Hf", 0.9788, 0.4434, 0.6998], ["O", 0.5666, 0.4487, 0.734], ["O", 0.3912, 0.5218, 0.6835], ["O", 0.0348, 0.4219, 0.4528], ["Nb", 0.555, 0.1763, 0.2733], ["Nb", 0.3465, 0.7151, 0.6674], ["O", 0.4676, 0.3039, 0.3801], ["O", 0.7675, 0.5851, 0.8158], ["O", 0.9872, 0.1307, 0.4445], ["O", 0.3057, 0.2383, 0.7482], ["O", 0.102, 0.3377, 0.8572], ["O", 0.0095, 0.3379, 0.6308], ["O", 0.5093, 0.1569, 0.5624], ["Nb", 0.9793, 0.5663, 0.4741], ["Nb", 0.9492, 0.0622, 0.5205], ["O", 0.0164, 0.9994, 0.6994], ["Nb", 0.335, 0.082, 0.7578], ["Nb", 0.8814, 0.656, 0.614], ["Nb", 0.0815, 0.3235, 0.4115], ["Nb", 0.6171, 0.4942, 0.2798], ["Hf", 0.3277, 0.106, 0.513], ["O", 0.9976, 0.2469, 0.5384], ["O", 0.3102, 0.9163, 0.5148], ["Nb", 0.1239, 0.0718, 0.4174], ["O", 0.0084, 0.0408, 0.5842], ["O", 0.7641, 0.0193, 0.564], ["O", 0.7716, 0.7854, 0.7533], ["O", 0.7556, 0.6258, 0.3285], ["Nb", 0.8989, 0.5295, 0.8332], ["O", 0.4275, 0.3195, 0.5296], ["O", 0.8914, 0.678, 0.4464], ["O", 0.4481, 0.0819, 0.3283], ["O", 0.175, 0.694, 0.4497], ["O", 0.8115, 0.8676, 0.4925], ["O", 0.9416, 0.2626, 0.3609], ["H", 0.5332, 0.0092, 0.1949], ["H", 0.0539, 0.5946, 0.2959], ["H", 0.1754, 0.8262, 0.3175], ["H", 0.7556, 0.1014, 0.2904], ["H", 0.2145, 0.9191, 0.92], ["H", 0.1881, 0.4159, 0.8447], ["H", 0.715, 0.0652, 0.8731], ["H", 0.0008, 0.6646, 0.9133]]}, "definitions": "The barrier for holes is the channel's valence edge less the insulator's, and that for electrons is the insulator's conduction edge less the channel's. By our own rule, the glass's valence edge passes over one filled level for every 20 anions, which in oxides usually puts it 0.2 to 0.7 eV under the highest, and with nitrogen can put it further. Its conduction edge passes over up to as many empty levels that are spread over fewer than ten atoms.", "run_times": ["r²SCAN and HSE06 on the channel in our DFT code, 2 runs (3 to 12 atoms): 8 to 30 s each on 16 vCPUs (AMD EPYC, Intel Xeon).", "melt, quench and vibrations of the glass with PET-MAD, 6 runs (100 atoms): 1,700 to 2,120 s each on 4 vCPUs (AMD EPYC).", "r²SCAN relaxation of the glass in our DFT code, 6 runs (100 atoms): 446 to 1,122 s each on 16 vCPUs (AMD EPYC, Intel Xeon).", "levels of the glass in our DFT code, once with HSE06 and twice with dielectric-dependent PBE0, 6 runs (100 atoms): 338 to 763 s each on 16 vCPUs (AMD EPYC, Intel Xeon).", "melt and quench of the film with PET-MAD, 16 runs (119 atoms): 1,902 to 2,332 s each on 4 vCPUs (AMD EPYC).", "relaxation of the sheet on the film with PET-MAD and D3, 16 runs (155 atoms): 272 to 881 s each on 4 vCPUs (AMD EPYC, Intel Xeon).", "r²SCAN+rVV10 relaxation of the stack in our DFT code, 16 runs (155 atoms): 71 to 237 s each on 16 vCPUs (AMD EPYC, Intel Xeon)."]}